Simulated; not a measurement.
{"formula": "Na4Cd3Se5", "space_group": "Pnma", "property": "band gap", "method": {"name": "HSE06, without phonons or spin–orbit coupling, but for the values that name the coupling", "program": "dft", "known_error": "In our tests on 150 semiconductors to which it gave 1 to 4 eV, HSE06 missed the measured gap by 0.3 eV on average, and was up to about 1 eV too narrow in ionic ones."}, "notes": ["The change that spin–orbit coupling makes to the gap is from HSE06 made self-consistent with it.", "In our tests on 16 gaps under 4 eV, HSE06 with the coupling was 0.2 eV narrower than measured on average, and it can be 1 eV narrower in an ionic crystal."], "values": {"band_gap_eV": 2.02, "gap_type": "direct", "valence_top_at": "Γ", "conduction_bottom_at": "Γ", "least_direct_gap_eV": 2.02, "band_gap_with_spin_orbit_eV": 1.91, "least_direct_gap_with_spin_orbit_eV": 1.91}, "structure": {"cell": {"a": 13.96, "b": 4.247, "c": 20.118}, "sites": [["Na", "4c", 0.0041, 0.25, 0.2311], ["Na", "4c", 0.0068, 0.25, 0.5824], ["Na", "4c", 0.1138, 0.25, 0.0514], ["Na", "4c", 0.2777, 0.25, 0.1664], ["Cd", "4c", 0.0748, 0.25, 0.8705], ["Cd", "4c", 0.2063, 0.25, 0.4648], ["Cd", "4c", 0.3148, 0.25, 0.7832], ["Se", "4c", 0.1157, 0.25, 0.3481], ["Se", "4c", 0.1351, 0.25, 0.7464], ["Se", "4c", 0.3548, 0.25, 0.0318], ["Se", "4c", 0.3828, 0.25, 0.6556], ["Se", "4c", 0.3945, 0.25, 0.4464]], "relaxed_in": "r²SCAN+rVV10", "starting_structure": "a calculated one from the Materials Project"}, "ground_state": {"method": "r²SCAN+rVV10", "program": "dft", "energy_above_hull_meV_per_atom": 0, "band_gap_eV": 1.61, "magnetic_order": "none"}, "run_times": {"this_property": ["HSE06 single point with band energies (48 atoms, 4 k-points, bands at 5 k-points): 3.3 min on 32 vCPUs (Intel Xeon).", "r²SCAN+SOC single point with band energies (48 atoms, 8 k-points, with a search for the band edges over many further k-points): 2.0 min on 16 vCPUs (Intel Xeon).", "HSE06+SOC single point (48 atoms, 4 k-points): 7.4 min on 32 vCPUs (Intel Xeon).", "r²SCAN single point (48 atoms, 10 k-points): 41 s on 4 vCPUs (Intel Xeon).", "r²SCAN single point (48 atoms, 40 k-points): 20 s on 16 vCPUs (AMD EPYC).", "r²SCAN single point with band energies, 2 runs (48 atoms, 10 k-points): 18 s (bands at 4 k-points) and 48 s (bands at 30 k-points) on 16 vCPUs (Intel Xeon).", "Together these used 6.6 vCPU-hours."]}}